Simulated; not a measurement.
{"formula": "Mg3PdCu2", "space_group": "P-3m1", "property": "plasma frequency and Fermi velocity", "method": {"name": "r²SCAN", "program": "The DFT code and BoltzTraP2 26.3.1", "known_error": "In our tests on 28 metals, its plasma frequencies missed the measured ones by 13% in the median and were mostly too high, most of all in the magnets Fe and FeSn, at 1.7 and 2.6 times the measured."}, "notes": ["BoltzTraP2 interpolated the bands from 2234 irreducible k-points. The sums over the Fermi surface are at 300 K, without spin–orbit coupling. The plasma frequency is Drude's, unscreened. All electrons are taken to have one mean free path λ, which isn't calculated. Correlations that make electrons heavier are left out."], "values": {"plasma_frequency_eV": 7.76, "rms_fermi_velocity_1e5_m_per_s": 10.7, "resistivity_times_mean_free_path_1e-16_ohm_m2": 8.93, "lowest_plasma_frequency_eV": 7.54, "highest_plasma_frequency_eV": 7.87, "resistivity_times_mean_free_path_along_best_axis_1e-16_ohm_m2": 8.69, "resistivity_times_mean_free_path_along_worst_axis_1e-16_ohm_m2": 9.47}, "structure": {"cell": {"a": 4.435, "c": 10.847}, "sites": [["Mg", "2c", 0, 0, 0.2491], ["Mg", "2d", "1/3", "2/3", 0.0823], ["Mg", "2d", "1/3", "2/3", 0.5835], ["Pd", "2d", "1/3", "2/3", 0.3328], ["Cu", "1a", 0, 0, 0], ["Cu", "1b", 0, 0, 0.5], ["Cu", "2d", "1/3", "2/3", 0.8338]], "relaxed_in": "r²SCAN", "starting_structure": "a calculated one from the Alexandria database"}, "ground_state": {"method": "r²SCAN", "program": "dft", "energy_above_hull_meV_per_atom": 46, "magnetic_order": "none"}, "notes_on_the_results": {"notes": ["The plasma frequency is 7.87 eV in the ab plane and 7.54 along c, with a root mean square of 7.76. On their own k-mesh, these sums have 0.31 states per eV and atom at the Fermi level.", "The resistivity times λ is 8.69 × 10⁻¹⁶ Ω m² in the ab plane and 9.47 along c, with a harmonic mean of 8.93."]}, "run_times": {"this_property": ["r²SCAN single point with band energies (12 atoms, 243 k-points, bands at 60 k-points): 16 s on 4 vCPUs (AMD EPYC).", "r²SCAN single point with band energies, 10 runs (12 atoms, 243 k-points): from 8 s (bands at 119 k-points) to 23 s (bands at 745 k-points) on 16 vCPUs, summing to 2.8 min.", "BoltzTraP2, band interpolation and Boltzmann transport, 5 runs (12 atoms, 8 bands): from 15 s (60 irreducible k-points) to 58 s (2,234 irreducible k-points) on 4 vCPUs (AMD EPYC), summing to 2.2 min.", "Together these used 54 vCPU-minutes."]}}